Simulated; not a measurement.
{"formula": "InGaS3", "space_group": "Cmc2_1", "property": "doping limits", "method": {"name": "r²SCAN+rVV10 supercells of the charged native defects, at one k-point, corrected for their size, and set against HSE06's band edges", "program": "VASP 6.6.1, with our DFT code for the band edges and the permittivity, and pydefect 0.10.1 for the correction", "known_error": "Where two crystals' limits differed by 0.75 eV or more, the one with the lower value had reached the higher measured carrier density in 26 of 26 p-type pairs, mostly against three oxides, and 36 of 47 n-type ones, and in wide gaps the limits can be too hopeful by 0.7 eV or more."}, "notes": ["The limits are from vacancies of In, Ga and S; interstitial In, Ga and S; the antisites S on Ga, S on In, Ga on S, In on S, Ga on In and In on Ga. Net charges are in brackets, with any spin. With its electrons paired, each is taken at its usual charges, or, if it has none, at growing charges of both signs, up to one that is too great for it, and beyond 4 only as far as its ions' full charges lead. Unpaired electrons are tried where one of those states has a level for them. A listed state needn't be the defect's stable one anywhere in the gap, and at a high charge may include carriers that the host traps beside it. The supercell has 50 atoms, and its images lie 9.7 Å apart. There, at one mean-value k-point, away from Γ, VASP relaxed 110 defect structures with PBEsol, and then, with r²SCAN+rVV10, each defect's best at each charge that it held. A relaxation stops, often at its first step in the second functional, once it is predicted to gain under 4 meV more in the first or 8 meV in the second, and that gain is counted. One that runs out of steps may have up to 50 meV left. The size correction (after Kumagai and Oba) uses a static permittivity of 6.7 to 12.6 by axis.", "A limit is the Fermi level at which the first of these native defects costs nothing, and says nothing of whether a dopant dissolves or is shallow.", "The remaining notes are on the crystal's structure and ground state.", "The gap in r²SCAN+rVV10 is typically 20 to 30% too narrow, by our tests."], "caution": "Some of these results are doubtful; see the notes after them.", "structure": {"cell": {"a": 3.763, "b": 19.235, "c": 6.157}, "sites": [["In", "4a", 0, 0.1667, 0], ["Ga", "4a", 0, 0.3856, 0.0555], ["S", "4a", 0, 0.0646, 0.7064], ["S", "4a", 0, 0.2797, 0.2402], ["S", "4a", 0, 0.3969, 0.6948]], "relaxed_in": "r²SCAN+rVV10", "starting_structure": "a calculated one from the Materials Project"}, "values": {"host_band_gap_eV": 2.77, "p_type_limit_above_valence_band_eV": 0.61, "n_type_limit_below_conduction_band_eV": -0.15, "growth_for_these_limits": "the best for each doping"}, "ground_state": {"method": "r²SCAN+rVV10", "program": "our DFT code", "energy_above_hull_meV_per_atom": 0, "magnetic_order": "none"}, "notes_on_the_results": {"notes": ["Aligned by the mean electrostatic potential, HSE06's valence-band top lies 0.38 eV below r²SCAN+rVV10's, and its conduction-band bottom 0.14 eV above r²SCAN+rVV10's, whose gap is 2.26 eV with the supercell's settings. The chemical potentials are bounded by the crystal's competing phases, calculated in our DFT code with r²SCAN+rVV10 at 0 K. Any lower form of its own formula is ignored.", "p-type limit: 0.61 eV, counted from the valence-band top into the gap. With the Fermi level there, interstitial Ga (3+) costs nothing. This is in the growth that favours p-type doping most, with chemical potentials, counted from the elements at 0 K, of −1.93 eV for In, −2.08 eV for Ga and 0.00 eV for S, in equilibrium with elemental S and solid In₂S₃ from the Materials Project.", "In that growth, with the Fermi level at the valence-band top, the formation energies, in the order in which the donors would pin it, are −1.82 eV for interstitial Ga (3+), −1.67 eV for interstitial In (3+), −0.55 eV for In on S (3+), −0.20 eV for interstitial In (2+, spin 1/2), −0.16 eV for the S vacancy (2+), −0.25 eV for In on S (5+), −0.17 eV for In on S (4+, spin 1/2), 0.09 eV for Ga on S (5+), 0.11 eV for interstitial Ga (2+, spin 1/2), 0.87 eV for In on S (6+, spin 1/2), 0.49 eV for S on Ga (3+), 0.68 eV for Ga on S (4+, spin 1/2), 0.61 eV for Ga on S (3+), 0.44 eV for S on Ga (2+, spin 1/2), 1.18 eV for In on S (2+, spin 1/2), 0.59 eV for S on Ga (+), 0.84 eV for S on In (+), 1.86 eV for Ga on S (2+, spin 1/2), 1.38 eV for interstitial Ga (+), 1.48 eV for interstitial In (+), 1.98 eV for the S vacancy (+, spin 1/2), 2.48 eV for In on S (+) and 2.92 eV for Ga on S (+). Where a defect costs more at a greater charge, by these energies it never takes that charge with the Fermi level in the gap. Interstitial Ga (3+) has 4 S at 2.22 to 2.33 Å.", "n-type limit: −0.15 eV, counted from the conduction-band bottom into the gap, and so inside the band. Only with the Fermi level there would the In vacancy (3−) cost nothing. In a gap this wide, the error in that edge leaves it open whether n-type doping is hindered. This is in the growth that favours n-type doping most, with chemical potentials, counted from the elements at 0 K, of −0.36 eV for In, −0.50 eV for Ga and −1.05 eV for S, in equilibrium with solid GaS from the Materials Project and solid InS from the Materials Project.", "In that growth, with the Fermi level at the conduction-band bottom, the formation energies, in the order in which the acceptors would pin it, are 0.44 eV for the In vacancy (3−), 0.81 eV for the Ga vacancy (3−), 0.64 eV for the S vacancy (2−), 1.41 eV for the S vacancy (3−, spin 1/2), 1.07 eV for Ga on In (2−), 0.61 eV for Ga on In (−, spin 1/2), 1.92 eV for Ga on S (3−), 0.64 eV for In on Ga (−, spin 1/2), 1.32 eV for In on Ga (2−), 1.47 eV for the In vacancy (2−, spin 1/2), 2.32 eV for In on S (3−), 1.78 eV for the Ga vacancy (2−, spin 1/2), 1.82 eV for Ga on S (2−, spin 1/2), 1.85 eV for interstitial S (2−), 0.94 eV for the S vacancy (−, spin 1/2), 2.07 eV for In on S (2−, spin 1/2), 1.91 eV for Ga on S (−), 1.96 eV for In on S (−) and 2.75 eV for interstitial S (−, spin 1/2). Where a defect costs more at a greater charge, by these energies it never takes that charge with the Fermi level in the gap. Around the In vacancy (3−), its 6 nearest S (at first 2.54 to 2.68 Å away) move by up to 0.3 Å outwards and 0.2 Å inwards.", "HSE06 often falls short in a gap this wide. DD-RSH-CAM, a hybrid whose exact exchange follows the crystal's screening in r²SCAN, puts the band edges 3.2 eV apart, by our DFT code and without spin–orbit coupling. With its edges in place of HSE06's, the same defects would give a p-type limit of 0.83 eV. In our tests on four oxides and nitrides, published n-type limits lay within about 0.2 eV of DD-RSH-CAM's, and three p-type ones between the two hybrids'.", "S on In (3+) and S on In (2+) are left out, since each doesn't hold that charge here, and takes electrons from the valence band or from distant atoms. Whether a defect holds a charge was tested only in PBEsol or r²SCAN, so a state that is left out might be held with the Fermi level between r²SCAN's band edge and HSE06's. A hole or an electron in a wide orbital that is made of a band's own states is taken to move with that band's edge from r²SCAN to HSE06. The formation energies above include that change, which is 0.28 eV for In on Ga (2−) and 0.14 eV for In on Ga (−, spin 1/2)."]}, "run_times": {"this_property": ["Our DFT code, r²SCAN single point, 2 runs (10 atoms): 9 s (40 k-points) and 22 s (200 k-points) on 4 vCPUs (AMD EPYC).", "Our DFT code, r²SCAN single point with band energies, 3 runs (10 atoms): from 12 s (40 k-points, bands at 14 k-points) to 25 s (40 k-points, bands at 63 k-points) on 4 vCPUs (AMD EPYC), summing to 50 s.", "Our DFT code, HSE06 single point with band energies (10 atoms, 48 k-points, bands at 4 k-points): 66 s on 16 vCPUs (AMD EPYC).", "Our DFT code, r²SCAN DFPT Γ-point phonons, permittivity and Born charges with their ground state (10 atoms, 60 k-points, further k-points of its own for the field's response): 38 s on 16 vCPUs (AMD EPYC).", "pydefect, finite-size charge corrections, 152 runs: 2 to 4 s each on 4 vCPUs, summing to 5.6 min.", "Our DFT code, r²SCAN DFPT permittivity and Born charges with their ground state (10 atoms, 60 k-points, further k-points of its own for the field's response): 32 s on 4 vCPUs (AMD EPYC 9R45).", "Our DFT code, RPA@r²SCAN dielectric matrix at one q-point with its ground state (10 atoms, 6 k-points, 930 empty bands, 150 eV screening cutoff): 39 s on 16 vCPUs (AMD EPYC).", "Our DFT code, DD-RSH-CAM single point (10 atoms, 48 k-points): 55 s on 16 vCPUs (AMD EPYC).", "Our DFT code, DD-RSH-CAM's screened stand-in single point with band energies (10 atoms, 48 k-points, bands at 4 k-points): 71 s on 16 vCPUs (AMD EPYC).", "Its runs, timed or not, include those on the perfect crystal, and any on an element, but not those behind its hull of competing phases."]}}